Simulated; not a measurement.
{"property": "the formation energy and dipole of a step, from a vicinal face", "crystal": "fcc Al", "terrace": "(111)", "step": "the A step (close-packed, with a square microfacet)", "vicinal_face": "(335)", "PBEsol_sizes_ang": {"terraces' width": 9.02, "step's period": 2.84, "step's height": 2.32}, "series": ["The A step (close-packed, with a square microfacet) on Al(111), by the terraces' width", "The A step (close-packed, with a square microfacet) between (111) terraces, on the (335) faces of fcc crystals, by the crystal"], "method": "Plane-wave PAW DFT in VASP 6.6.1, in r²SCAN+rVV10, PBEsol, RPBE and LDA, with the dataset Al (made for PBE), a cutoff of 400 eV and 0.6 eV of first-order Methfessel–Paxton smearing, from which the energies are extrapolated to none. In rVV10, b is 11.95. PBEsol relaxed the atoms, keeping their symmetry, until no force passed 0.009 eV/Å, with rough real-space projectors and 95 k-points in the whole zone. Each method's energy is a single point on that structure, stretched to the method's own bulk lattice, on 288 k-points in PBEsol and as dense a mesh in the others. Each slab's energy includes a small correction for the truncation of its Ewald sum. The runs have no spin. There is no spin–orbit, zero-point or thermal term. No reconstruction was tried, though some real faces and edges have one.", "definitions": "A vicinal face is a regular staircase of terraces and steps, each one layer high. The step's energy is the face's energy less that of its terraces, for each period or length of step, so it includes the steps' interaction at this spacing. The terraces' part is read from a straight line through the energies of relaxed flat slabs of 6 to 16 layers, whose single points have 1521 k-points, at as many Al atoms for the area projected on the terrace. That fit, and the mean that gives the terrace's work function, weight the thicker slabs more. The dipole is the fall in the work function from the flat terrace's, times the face's area for each period of step and the vacuum's permittivity, and is positive with its positive end outward. Each slab was cut from the bulk crystal with a centre of inversion, so that its two faces are alike, and no atom is held. Lengths are in Å, and atoms are listed from the outermost in. Neighbours are those within 3.41 Å as cut. An atom's move and the mean change in its distances to them are from the slab as cut.", "known_errors": "This method missed our check against 13 measured step energies, some of which are free energies at high temperature. r²SCAN+rVV10's median error was 17% (PBEsol 11%, LDA 14%, RPBE 41%), within our mark of 20%, but only 61% of clearly different pairs came in the right order, where we asked for 80%. Its eight values on Cu, Ag, Pt and Pb were all within 20%, and two on TiN(100) within 31%. On Nb(110) it was five times the measured value, whose surface probably held oxygen. Its dipoles were 28% under the measured one on Cu(111), and 76% under on Pt(111). In PBEsol tests, steps' energies on Cu(111), Cu(100), Ru(0001), Mo(110) and Ir(111) stayed within ±1.5% in slabs 16 to 24 Å thick. Al's were up to 17% higher at 18 Å than at 24 Å with a denser k-mesh and wider smearing, and their dipoles were up to 3.5 times as large, or of the other sign. From 24 to 36 Å, four of Al's then stayed within ±3%, though their dipoles still moved by 10 to 28%. One on Ir(110) varied by ±9% from 18 to 30 Å, one on Pb(100) by ±10% from 18 to 24 Å, and one on Pb(111) by ±13% from 18 to 36 Å. On wide terraces of Cu and Ag, a k-mesh 1.7 times as dense each way moved them by 1 to 3%. Relaxing in each method moved those on Cu, Ru, Mo and TiN(100) by at most 0.5%. None of 13 steps found a lower structure when shaken in a cell twice as long.", "step_energy_meV_per_period": {"r²SCAN+rVV10": 262, "PBEsol": 239, "RPBE": 196, "LDA": 233}, "step_energy_meV_per_ang": {"r²SCAN+rVV10": 93.0, "PBEsol": 84.1, "RPBE": 68.1, "LDA": 82.5}, "changes_in_PBEsol's_energy_per_period_in_numerical_checks": {"a slab about 18 Å thick in place of 24": "+20 meV (9%)", "a k-mesh about 1.25 times as coarse each way": "-1 meV (0%)", "the two flat slabs of the nearest thicknesses in place of the line through all": "-2 meV (1%)"}, "vicinal_face's_surface_energy_J_per_m2": {"r²SCAN+rVV10": 1.218, "PBEsol": 1.08, "RPBE": 0.838, "LDA": 1.086}, "vicinal_face's_work_function_eV": {"r²SCAN+rVV10": 4.22, "PBEsol": 4.16, "RPBE": 4.05, "LDA": 4.27}, "change_in_PBEsol's_dipole_on_the_thinner_slab": "-0.012 debye (28%)", "in_PBEsol": {"missing_neighbours_per_period_beyond_the_terraces'": 2.0, "estimate_from_the_terrace's_energy_and_square_roots_of_neighbour_counts_meV_per_period": 315, "fall_in_the_step's_energy_by_relaxation_meV_per_period": 28, "slab": {"face": "(335)", "atoms": {"Al": 38}, "thickness_in_the_terrace's_layers": 10.4, "cell_ang": [[2.84, 0.0, 0.0], [1.42, 9.311, 0.0], [0.0, 0.0, 34.7]], "upper_face's_atoms_that_lack_neighbours": ["Al at 2.13 6.78 28.61; 7 neighbours; moved by +0.00 -0.04 -0.07; bonds -1.0%", "Al at 0.71 4.43 28.04; 9 neighbours; moved by +0.00 +0.00 -0.03; bonds -0.5%", "Al at 2.13 2.09 27.46; 9 neighbours; moved by +0.00 +0.03 +0.01; bonds -0.4%", "Al at 2.13 9.02 26.98; 10 neighbours; moved by +0.00 +0.04 +0.13; bonds +0.8%"]}}, "terrace's_surface_energy_J_per_m2": {"r²SCAN+rVV10": 1.091, "PBEsol": 0.966, "RPBE": 0.746, "LDA": 0.974}, "terrace's_work_function_eV": {"r²SCAN+rVV10": 4.14, "PBEsol": 4.1, "RPBE": 3.98, "LDA": 4.21}, "bulk_lattices_ang": {"r²SCAN+rVV10": {"a": 3.983}, "PBEsol": {"a": 4.016}, "RPBE": {"a": 4.061}, "LDA": {"a": 3.99}}, "doubts": ["Some of these results are doubtful; see the notes after them."], "notes_on_the_results": {"doubts": ["The thinner slab moves PBEsol's dipole of -0.042 debye by 0.012, so the dipoles are only rough."]}, "run_times": ["r²SCAN+rVV10 fit of a bulk lattice, in VASP (1 atoms): 88 s on 16 vCPUs (AMD EPYC).", "PBEsol fit of a bulk lattice, in VASP (1 atoms): 15 s on 16 vCPUs (AMD EPYC).", "RPBE fit of a bulk lattice, in VASP (1 atoms): 16 s on 16 vCPUs (Intel Xeon).", "LDA fit of a bulk lattice, in VASP (1 atoms): 16 s on 16 vCPUs (AMD EPYC).", "PBEsol relaxation of a slab, in VASP (38 atoms): 320 s on 32 vCPUs (AMD EPYC).", "r²SCAN+rVV10 single point of a slab, in VASP (38 atoms): 1,047 s on 32 vCPUs (Intel Xeon).", "PBEsol relaxation of a slab, in VASP, 12 runs (6 to 28 atoms): 80 to 439 s each on 16 vCPUs (AMD EPYC, Intel Xeon).", "r²SCAN+rVV10 single point of a slab, in VASP, 13 runs (6 to 16 atoms): 150 to 784 s each on 16 vCPUs (AMD EPYC, Intel Xeon).", "PBEsol single point of a slab, in VASP, 2 runs (38 atoms): 409 to 426 s each on 32 vCPUs (AMD EPYC, Intel Xeon).", "PBEsol single point of a slab, in VASP, 12 runs (6 to 28 atoms): 47 to 516 s each on 16 vCPUs (AMD EPYC, Intel Xeon).", "RPBE single point of a slab, in VASP (38 atoms): 400 s on 32 vCPUs (AMD EPYC).", "RPBE single point of a slab, in VASP, 12 runs (6 to 16 atoms): 39 to 521 s each on 16 vCPUs (AMD EPYC, Intel Xeon).", "LDA single point of a slab, in VASP (38 atoms): 452 s on 32 vCPUs (Intel Xeon).", "LDA single point of a slab, in VASP, 11 runs (6 to 16 atoms): 32 to 295 s each on 16 vCPUs (AMD EPYC, Intel Xeon)."]}